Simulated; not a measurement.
{"series": "dissociative adsorption, as the cover of the other sites changes (reaction: Ge₂H₆(g) → Ge₂H₅* + H*; crystal: Si; face: (001)-2×1; at the two atoms of one dimer (bare Ge and bare Ge))", "what_changes": "the cover of the other sites", "about": "These values are gathered from the members' own records, and the series may have further members that aren't given here. A pair of members is compared in the methods that have both. The methods disagree on it if two put it in opposite orders, each by more than any stated margin, and it's otherwise too close to tell if one is within that margin. Signs are counted likewise. A percentage is null where the mean size is within the margin. Agreement between methods doesn't show that they're right.", "quantities": [{"quantity": "the barrier from the lowest earlier minimum on the surface to the saddle, in eV"}, {"quantity": "the largest rise on the whole way from the reactants to the products, any desorption included, in eV"}, {"quantity": "the saddle's energy from the gas, in eV"}, {"quantity": "the adsorption energy, in eV", "methods_and_checks": ["Plane-wave PAW DFT on slabs in the DFT code, with no zero-point terms. A learned potential proposed the structures, r²SCAN+rVV10 converged them, and any other method is a single point on those. This sort of step missed our check against measurements. Against 3 measured activation energies of hydrides' and HCl's sticking on Si(001) and Ge(001), with zero-point terms added and the lowest of our mechanisms for each, r²SCAN+rVV10 was off by 0.33 eV on average (98% of their mean size), and too low in each. On the same structures the error was 0.26 eV (77%) in HSE06-D3(BJ), 0.21 eV (62%) in rev-vdW-DF2, 0.19 eV (57%) in RPBE. An apparent activation energy of sticking is only a rough measure of the saddle's energy from the gas. RPBE has no dispersion term, so can put a state that dispersion binds, as it does a large adsorbed molecule, far too high. The methods' agreement is therefore also counted without it."], "members": [{"member": "H", "r²SCAN+rVV10": -0.53, "HSE06-D3(BJ)": -0.72, "rev-vdW-DF2": -0.5, "RPBE": 0.25, "ωB97M-V": -0.63}, {"member": "none", "note": "Its own record lists a doubt.", "r²SCAN+rVV10": -0.74, "HSE06-D3(BJ)": -0.92, "rev-vdW-DF2": -0.71, "RPBE": -0.01}], "agreement": {"margin": 0.03, "all methods but RPBE": {"on_each_member's_sign": {"agree": 2, "disagree": 0}, "on_each_pair's_order": {"agree": 1, "disagree": 0}}, "all methods": {"on_each_member's_sign": {"agree": 0, "disagree": 1, "too_close_to_tell": 1}, "on_each_pair's_order": {"agree": 1, "disagree": 0}}, "HSE06-D3(BJ) against r²SCAN+rVV10": {"on_each_member's_sign": {"agree": 2, "disagree": 0}, "on_each_pair's_order": {"agree": 1, "disagree": 0}, "mean_difference": -0.185, "mean_absolute_difference_as_percent_of_the_mean_size": 29.1, "mean_absolute_difference_in_changes_between_members_as_percent_of_their_mean_size": 4.8}, "rev-vdW-DF2 against r²SCAN+rVV10": {"on_each_member's_sign": {"agree": 2, "disagree": 0}, "on_each_pair's_order": {"agree": 1, "disagree": 0}, "mean_difference": 0.03, "mean_absolute_difference_as_percent_of_the_mean_size": 4.7, "mean_absolute_difference_in_changes_between_members_as_percent_of_their_mean_size": 0.0}, "RPBE against r²SCAN+rVV10": {"on_each_member's_sign": {"agree": 0, "disagree": 1, "too_close_to_tell": 1}, "on_each_pair's_order": {"agree": 1, "disagree": 0}, "mean_difference": 0.755, "mean_absolute_difference_as_percent_of_the_mean_size": 118.9, "mean_absolute_difference_in_changes_between_members_as_percent_of_their_mean_size": 23.8}}}, {"quantity": "the reaction energy, in eV", "methods_and_checks": ["Plane-wave PAW DFT on slabs in the DFT code, with no zero-point terms. A learned potential proposed the structures, r²SCAN+rVV10 converged them, and any other method is a single point on those. This sort of step missed our check against measurements. Against 3 measured activation energies of hydrides' and HCl's sticking on Si(001) and Ge(001), with zero-point terms added and the lowest of our mechanisms for each, r²SCAN+rVV10 was off by 0.33 eV on average (98% of their mean size), and too low in each. On the same structures the error was 0.26 eV (77%) in HSE06-D3(BJ), 0.21 eV (62%) in rev-vdW-DF2, 0.19 eV (57%) in RPBE. An apparent activation energy of sticking is only a rough measure of the saddle's energy from the gas. RPBE has no dispersion term, so can put a state that dispersion binds, as it does a large adsorbed molecule, far too high. The methods' agreement is therefore also counted without it."], "members": [{"member": "H", "r²SCAN+rVV10": -2.12, "HSE06-D3(BJ)": -2.31, "rev-vdW-DF2": -1.81, "RPBE": -1.1, "ωB97M-V": -2.29}, {"member": "none", "note": "Its own record lists a doubt.", "r²SCAN+rVV10": -2.14, "HSE06-D3(BJ)": -2.31, "rev-vdW-DF2": -1.83, "RPBE": -1.09}], "agreement": {"margin": 0.03, "all methods but RPBE": {"on_each_member's_sign": {"agree": 2, "disagree": 0}, "on_each_pair's_order": {"agree": 0, "disagree": 0, "too_close_to_tell": 1}}, "all methods": {"on_each_member's_sign": {"agree": 2, "disagree": 0}, "on_each_pair's_order": {"agree": 0, "disagree": 0, "too_close_to_tell": 1}}, "HSE06-D3(BJ) against r²SCAN+rVV10": {"on_each_member's_sign": {"agree": 2, "disagree": 0}, "on_each_pair's_order": {"agree": 0, "disagree": 0, "too_close_to_tell": 1}, "mean_difference": -0.18, "mean_absolute_difference_as_percent_of_the_mean_size": 8.5, "mean_absolute_difference_in_changes_between_members_as_percent_of_their_mean_size": null}, "rev-vdW-DF2 against r²SCAN+rVV10": {"on_each_member's_sign": {"agree": 2, "disagree": 0}, "on_each_pair's_order": {"agree": 0, "disagree": 0, "too_close_to_tell": 1}, "mean_difference": 0.31, "mean_absolute_difference_as_percent_of_the_mean_size": 14.6, "mean_absolute_difference_in_changes_between_members_as_percent_of_their_mean_size": null}, "RPBE against r²SCAN+rVV10": {"on_each_member's_sign": {"agree": 2, "disagree": 0}, "on_each_pair's_order": {"agree": 0, "disagree": 0, "too_close_to_tell": 1}, "mean_difference": 1.04, "mean_absolute_difference_as_percent_of_the_mean_size": 48.6, "mean_absolute_difference_in_changes_between_members_as_percent_of_their_mean_size": null}}}]}